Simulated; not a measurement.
{"stack_from_the_bottom_up": "Rh(111) | 4 atomic planes of NiAl(110) | Rh(111)", "subject": "The electrical resistance and the adhesion of a thin crystalline layer between two conductors, as at the floor of a via in a chip's wiring.", "series": ["Conductors on both sides of 4 atomic planes of NiAl(110) (what changes is the conductor, and with it the match of the lattices)", "Liners between two crystals of Rh(111) (what changes is the liner, which is one sheet, a film of about 1 nm, or a few such films)"], "method": {"structure": "Plane-wave PAW r²SCAN in our DFT code, at 0 K, with a smooth cutoff centred on 480 eV and no spin–orbit coupling. The slab has 186 atoms and 81 Å², with vacuum beyond it and a dipole correction. Its crystals share one plane lattice, at which each bulk was relaxed along the normal. Each lead's outer planes keep that bulk's spacing, and the upper ones move as one block. The rest was relaxed with 10 k-points in the plane and 0.2 eV of Gaussian smearing, without spin.", "search": "The learned potentials PET-MAD-XS and PET-MAD proposed forms, in 360 relaxations and short anneals. Those varied each crystal's translation and twin, and the number of each lead's atoms at its face (by whole formula units), which come from or go to its bulk. 2 of 2 independent searches ended within 0.01 J/m² of PET-MAD's lowest. r²SCAN relaxed 3 forms, and the lowest that kept both leads' crystals whole is given. The faces, their terminations and orientation, and the repeat were chosen, and not searched. The interfaces were kept sharp, so mixing and reaction weren't tried.", "resistance": "Landauer transmission at zero bias between two semi-infinite perfect crystals, from plane-wave PAW DFT in our DFT code, in r²SCAN, PBEsol and LAK (the meta-GGA of Lebeda, Aschebrock and Kümmel), all on one structure. The junction's potential comes from a slab of 316 atoms, with about 15 Å or more of each crystal, k-points that span 38 Å or more, a Gaussian smearing of 0.1 eV and no search for lower electronic states. Each crystal's potential comes from a bulk run of its own. The plane waves fade out smoothly around 480 eV in r²SCAN, 360 eV in PBEsol and 570 eV in LAK. The conductance per area, G, is averaged over the electrons' energies at 300 K, with the atoms at rest, and is summed over 58 inequivalent k-points in r²SCAN, on a fixed mesh of 14×8. With G₁ and G₂ the perfect crystals' ballistic conductances, the specific resistance is 1/G − (1/G₁ + 1/G₂)/2, a formula that takes the arriving electrons' directions to be randomised. 1 fΩ m² is 10⁻¹⁵ Ω m².", "adhesion": "The work of adhesion parts two materials. A bare lead is left with a perfect, pure face, for which any atoms come from or go to its bulk, and a film stays on its other side. The stack has the same layers from both ends, so only its upper side was parted. Each half keeps the stack's plane lattice, and was shaken and relaxed by r²SCAN, with no search for reconstructions. The energies are single points with 22 k-points and 0.15 eV of smearing, extrapolated to none, each with a search for lower electronic states, which tries other magnetic orders in r²SCAN only. PBEsol and RPBE use r²SCAN's structures, scaled evenly to their own mean volume of the two leads."}, "checks_and_errors": {"resistance": "This method missed its lab check. On sharp joins of 27 pairs of elemental metals, the main method differed from the resistances measured in cold, mostly sputtered multilayers by a factor of 1.8 on average, with 16 too high, and several off by over threefold. A magnet counted by a quarter of the sum of its two spins' resistances. Without the 4 pairs that mix most in those samples the mean factor was 1.6. Where two pairs' measurements differ by over 75%, it ordered them rightly 83% of the time. Through a layer of h-BN it was many orders of magnitude under the one measurement, whose transferred sheet may not have been in clean contact. We found no usable measurement for a conducting liner, a residue or a compound's join. As a second code, SIESTA with TBtrans repeated 88 of our smaller junctions in PBEsol, on the same structures and by the same formula. Of those, 53 had a liner or residue, and 81 were drawn at random. It gave no result on 2 more. It hadn't finished 2 more. Our DFT code's whole resistance differed from SIESTA's by a median 1.9%, and by at most 17%.", "adhesion": "Works of adhesion missed our lab check, on 12 similar pairs, nearly all with Cu. Clean cells at 0 K differed from the measurements, most of which were made hot, by 99% of their size on average (10 too high).", "our_tests_of_these_stacks": "In 12 stacks, longer leads with refined k-points moved the resistance by under 4%, but by 9% through graphene. In eight, denser k-points moved the work by under 1%. Relaxing 4 Å more of each lead moved the work by up to 3%, and the resistance by up to 4% in six joins and by 5, 9 and 21% through three crystalline films. In 11 such stacks drawn at random, a search of twice the effort from another seed found a form over 0.01 J/m² lower once, by 0.08 J/m². The match matters more: Mo(001) | TiN(001) | Mo(001) had about three times the resistance and twice the adhesion with Mo[100] along TiN[110], atom for atom, as with their cube axes aligned, at 8:9 cells.", "limits": "The film has no vacancies or grain boundaries, and its atoms are at rest, so it lacks a real film's own resistivity, and its resistance needn't rise with its thickness. A real liner is often amorphous, off its formula or oxidised. A small repeat has no widely spaced misfit dislocations, and fixes the crystals' orientation and strain."}, "layers_in_r²SCAN": {"lower Rh": {"crystal": "fcc", "surface_cells": 13, "principal_strains_in_the_plane_percent": [0.5, -0.5], "strain_along_the_normal_percent": 0.0}, "NiAl": {"crystal": "CsCl type", "surface_cells": 7, "principal_strains_in_the_plane_percent": [1.0, -0.9], "height_from_its_lowest_atom_to_its_highest_A": 6.24, "mean_and_largest_distance_of_an_atom_from_its_crystal's_site_A": [0.08, 0.15], "least_angle_between_its_closest_rows_and_those_of_the_crystal_below_deg": 0}, "upper Rh": {"crystal": "fcc", "surface_cells": 13, "principal_strains_in_the_plane_percent": [0.5, -0.5], "strain_along_the_normal_percent": 0.0, "least_angle_between_its_closest_rows_and_those_of_the_crystal_below_deg": 0, "orientation": "the lower lead's, turned by 180° about the normal"}, "atoms_added_to_the_lower_and_the_upper_lead's_perfect_face": [0, 0]}, "resistance": {"by_method": {"r²SCAN": {"specific_resistance_fOhm_m2": 1.09, "conductance_per_fOhm_m2": 0.6495, "perfect_crystal's_ballistic_conductance_per_fOhm_m2": 2.21, "percent_of_channels_reflected": 70.6, "change_in_the_resistance_on_every_other_k_point_percent": 0.9}, "PBEsol": {"specific_resistance_fOhm_m2": 1.1, "conductance_per_fOhm_m2": 0.6437, "perfect_crystal's_ballistic_conductance_per_fOhm_m2": 2.2, "percent_of_channels_reflected": 70.7, "change_in_the_resistance_on_every_other_k_point_percent": 0.9}, "LAK": {"specific_resistance_fOhm_m2": 1.09, "conductance_per_fOhm_m2": 0.6515, "perfect_crystal's_ballistic_conductance_per_fOhm_m2": 2.23, "percent_of_channels_reflected": 70.8, "change_in_the_resistance_on_every_other_k_point_percent": -0.1}}, "range_across_methods_as_percent_of_their_mean": 1.1, "what_it_adds_to_a_via_of_10_by_10_nm_in_r²SCAN_ohm": 10.9}, "adhesion": {"NiAl | upper Rh": {"work_of_adhesion_J_m2": {"r²SCAN": 4.14, "PBEsol": 4.34, "RPBE": 3.41}, "work_functions_of_the_parted_faces_in_r²SCAN_eV": {"lower half": 4.82, "upper half": 5.14}}}, "with_copper_for_comparison": {"Cu(111) | 4 atomic planes of NiAl(110) | Cu(111)": {"specific_resistance_fOhm_m2": {"r²SCAN": 0.494, "PBEsol": 0.475, "LAK": 0.521}, "work_of_adhesion_J_m2": {"r²SCAN": 2.73, "PBEsol": 2.88, "RPBE": 2.09}}}, "bonds_and_charges_in_r²SCAN": {"lower Rh | NiAl": {"spacing_of_the_two_first_layers_A": 2.13, "their_ranges_of_heights_A": [0.15, 0.24], "pairs_of_the_two_materials": {"Rh-Al": {"shortest_A": 2.45, "within_3.16_A": {"per_nm2": 25.8, "mean_A": 2.62}}, "Rh-Ni": {"shortest_A": 2.54, "within_3.26_A": {"per_nm2": 27.1, "mean_A": 2.74}}}, "atoms_at_the_interface": {"lower Rh": {"Rh": {"atoms": 13, "mean_bader_charge_e": -0.43, "mean_hirshfeld_moment_muB": -0.01}}, "NiAl": {"Ni": {"atoms": 7, "mean_bader_charge_e": -1.36, "mean_hirshfeld_moment_muB": 0.0}, "Al": {"atoms": 7, "mean_bader_charge_e": 2.03, "mean_hirshfeld_moment_muB": 0.0}}}}, "NiAl | upper Rh": {"spacing_of_the_two_first_layers_A": 2.13, "their_ranges_of_heights_A": [0.24, 0.17], "pairs_of_the_two_materials": {"Al-Rh": {"shortest_A": 2.45, "within_3.16_A": {"per_nm2": 25.8, "mean_A": 2.62}}, "Ni-Rh": {"shortest_A": 2.53, "within_3.26_A": {"per_nm2": 25.8, "mean_A": 2.71}}}, "atoms_at_the_interface": {"NiAl": {"Ni": {"atoms": 7, "mean_bader_charge_e": -1.36, "mean_hirshfeld_moment_muB": 0.0}, "Al": {"atoms": 7, "mean_bader_charge_e": 2.03, "mean_hirshfeld_moment_muB": 0.0}}, "upper Rh": {"Rh": {"atoms": 13, "mean_bader_charge_e": -0.43, "mean_hirshfeld_moment_muB": -0.01}}}}, "the leads' deeper relaxed planes": {"lower Rh": {"Rh": {"atoms": 26, "mean_bader_charge_e": 0.0, "mean_hirshfeld_moment_muB": -0.05}}, "upper Rh": {"Rh": {"atoms": 26, "mean_bader_charge_e": 0.0, "mean_hirshfeld_moment_muB": -0.05}}}, "net_bader_charge_e_per_nm2": {"lower Rh": -6.8, "NiAl": 13.5, "upper Rh": -6.8}}, "notes": ["r²SCAN found moments of up to 0.3 μB in the stack, 0.3 μB in the lower half and 0.4 μB in the upper half, counting the slab's far faces. The other methods' single points lost them, so those moments may be an artefact of r²SCAN."], "structure": {"about": "The relaxed slab. Its first 26 atoms and its next 26 are perfect crystal, which the lower and the upper lead continue.", "cell_A": [[7.0786, 0.0, 0.0], [2.4724, 11.4819, 0.0], [0.0, 0.0, 41.0]], "atoms_A": [["Rh", 3.031, 4.712, 8.695], ["Rh", 2.512, 7.361, 8.695], ["Rh", 9.072, 10.011, 8.695], ["Rh", 6.082, 1.179, 8.695], ["Rh", 5.563, 3.829, 8.695], ["Rh", 5.045, 6.478, 8.695], ["Rh", 4.526, 9.128, 8.695], ["Rh", 1.535, 0.296, 8.695], ["Rh", 1.017, 2.945, 8.695], ["Rh", 7.577, 5.595, 8.695], ["Rh", 7.059, 8.245, 8.695], ["Rh", 6.54, 10.894, 8.695], ["Rh", 3.549, 2.062, 8.695], ["Rh", 2.019, 5.89, 6.5], ["Rh", 8.579, 8.539, 6.5], ["Rh", 8.06, 11.189, 6.5], ["Rh", 5.07, 2.357, 6.5], ["Rh", 4.551, 5.007, 6.5], ["Rh", 4.033, 7.656, 6.5], ["Rh", 3.514, 10.306, 6.5], ["Rh", 0.523, 1.474, 6.5], ["Rh", 7.084, 4.123, 6.5], ["Rh", 6.565, 6.773, 6.5], ["Rh", 6.047, 9.423, 6.5], ["Rh", 3.056, 0.59, 6.5], ["Rh", 2.537, 3.24, 6.5], ["Rh", 7.337, 6.907, 32.141], ["Rh", 7.856, 4.257, 32.141], ["Rh", 1.296, 1.608, 32.141], ["Rh", 4.286, 10.44, 32.141], ["Rh", 4.805, 7.79, 32.141], ["Rh", 5.323, 5.14, 32.141], ["Rh", 5.842, 2.491, 32.141], ["Rh", 8.833, 11.323, 32.141], ["Rh", 2.273, 8.673, 32.141], ["Rh", 2.791, 6.024, 32.141], ["Rh", 3.309, 3.374, 32.141], ["Rh", 3.828, 0.724, 32.141], ["Rh", 6.819, 9.557, 32.141], ["Rh", 6.325, 8.085, 34.335], ["Rh", 6.844, 5.435, 34.335], ["Rh", 7.362, 2.786, 34.335], ["Rh", 0.802, 0.136, 34.335], ["Rh", 3.793, 8.968, 34.335], ["Rh", 4.311, 6.318, 34.335], ["Rh", 4.83, 3.669, 34.335], ["Rh", 5.348, 1.019, 34.335], ["Rh", 8.339, 9.851, 34.335], ["Rh", 1.779, 7.202, 34.335], ["Rh", 2.298, 4.552, 34.335], ["Rh", 2.816, 1.902, 34.335], ["Rh", 5.807, 10.735, 34.335], ["Rh", 6.118, 1.226, 15.228], ["Rh", 5.519, 3.801, 15.213], ["Rh", 5.008, 6.466, 15.294], ["Rh", 4.519, 9.149, 15.367], ["Rh", 1.573, 0.303, 15.259], ["Rh", 1.016, 2.975, 15.213], ["Rh", 7.525, 5.557, 15.272], ["Rh", 7.044, 8.241, 15.318], ["Rh", 6.565, 10.945, 15.293], ["Rh", 3.557, 2.051, 15.212], ["Rh", 2.992, 4.716, 15.253], ["Rh", 2.478, 7.344, 15.35], ["Rh", 9.09, 10.021, 15.301], ["Rh", 5.05, 2.341, 13.013], ["Rh", 4.52, 5.013, 13.067], ["Rh", 4.015, 7.657, 13.081], ["Rh", 3.507, 10.294, 13.082], ["Rh", 0.527, 1.464, 13.044], ["Rh", 7.048, 4.117, 13.023], ["Rh", 6.538, 6.777, 13.099], ["Rh", 6.043, 9.415, 13.092], ["Rh", 3.046, 0.575, 13.032], ["Rh", 2.523, 3.238, 13.044], ["Rh", 1.986, 5.892, 13.05], ["Rh", 8.563, 8.535, 13.112], ["Rh", 8.066, 11.178, 13.07], ["Rh", 4.04, 3.538, 10.857], ["Rh", 3.514, 6.191, 10.867], ["Rh", 3.005, 8.833, 10.878], ["Rh", 0.022, -0.008, 10.861], ["Rh", 6.577, 2.645, 10.85], ["Rh", 6.049, 5.311, 10.869], ["Rh", 5.532, 7.954, 10.874], ["Rh", 5.025, 10.59, 10.868], ["Rh", 2.034, 1.763, 10.852], ["Rh", 1.503, 4.42, 10.859], ["Rh", 8.064, 7.076, 10.878], ["Rh", 7.553, 9.712, 10.872], ["Rh", 4.569, 0.872, 10.854], ["Ni", 5.797, 7.49, 17.516], ["Ni", 3.466, 10.658, 17.478], ["Ni", 5.772, 2.521, 17.418], ["Ni", 3.473, 5.878, 17.457], ["Ni", 8.193, 9.063, 17.533], ["Ni", 3.331, 0.823, 17.43], ["Ni", 1.137, 4.223, 17.419], ["Al", 5.84, 9.866, 17.386], ["Al", 1.0, 1.668, 17.298], ["Al", 5.847, 5.04, 17.314], ["Al", 3.458, 8.27, 17.43], ["Al", 5.7, 0.003, 17.313], ["Al", 3.45, 3.36, 17.305], ["Al", 8.173, 6.674, 17.374], ["Ni", 4.655, 9.086, 19.477], ["Ni", 6.899, 0.885, 19.342], ["Ni", 4.642, 4.159, 19.332], ["Ni", 2.281, 7.439, 19.472], ["Ni", 7.015, 10.731, 19.416], ["Ni", 2.228, 2.522, 19.31], ["Ni", 7.007, 5.796, 19.402], ["Al", 2.181, 0.052, 19.409], ["Al", 6.978, 3.348, 19.345], ["Al", 4.642, 6.625, 19.458], ["Al", 2.297, 9.901, 19.47], ["Al", 4.563, 1.693, 19.35], ["Al", 2.287, 4.993, 19.396], ["Al", 7.006, 8.262, 19.487], ["Ni", 3.531, 10.716, 21.477], ["Ni", 5.77, 2.516, 21.353], ["Ni", 3.416, 5.807, 21.458], ["Ni", 8.219, 9.078, 21.523], ["Ni", 3.407, 0.873, 21.395], ["Ni", 1.064, 4.165, 21.381], ["Ni", 5.797, 7.441, 21.515], ["Al", 1.047, 1.699, 21.357], ["Al", 5.779, 4.974, 21.393], ["Al", 3.47, 8.259, 21.5], ["Al", 5.771, 0.066, 21.409], ["Al", 3.417, 3.339, 21.352], ["Al", 8.144, 6.609, 21.458], ["Al", 5.878, 9.912, 21.469], ["Ni", 6.935, 0.945, 23.352], ["Ni", 4.607, 4.109, 23.328], ["Ni", 2.237, 7.397, 23.416], ["Ni", 7.097, 10.789, 23.404], ["Ni", 2.215, 2.536, 23.298], ["Ni", 6.936, 5.728, 23.384], ["Ni", 4.711, 9.112, 23.42], ["Al", 6.958, 3.323, 23.414], ["Al", 4.579, 6.566, 23.537], ["Al", 2.364, 9.937, 23.532], ["Al", 4.573, 1.728, 23.428], ["Al", 2.238, 4.924, 23.488], ["Al", 7.002, 8.245, 23.532], ["Al", 2.243, 0.12, 23.5], ["Rh", 3.309, 3.376, 25.521], ["Rh", 3.784, 0.69, 25.53], ["Rh", 6.796, 9.575, 25.607], ["Rh", 7.369, 6.906, 25.598], ["Rh", 7.863, 4.295, 25.499], ["Rh", 1.267, 1.597, 25.527], ["Rh", 4.232, 10.405, 25.599], ["Rh", 4.828, 7.831, 25.624], ["Rh", 5.354, 5.153, 25.553], ["Rh", 5.819, 2.49, 25.463], ["Rh", 8.792, 11.317, 25.563], ["Rh", 2.253, 8.655, 25.634], ["Rh", 2.827, 6.076, 25.577], ["Rh", 2.299, 4.542, 27.751], ["Rh", 2.794, 1.903, 27.726], ["Rh", 5.77, 10.733, 27.802], ["Rh", 6.323, 8.078, 27.795], ["Rh", 6.837, 5.421, 27.777], ["Rh", 7.351, 2.783, 27.746], ["Rh", 0.771, 0.142, 27.754], ["Rh", 3.765, 8.956, 27.82], ["Rh", 4.318, 6.308, 27.78], ["Rh", 4.819, 3.66, 27.733], ["Rh", 5.322, 1.023, 27.771], ["Rh", 8.314, 9.855, 27.783], ["Rh", 1.766, 7.185, 27.818], ["Rh", 1.278, 5.717, 29.975], ["Rh", 1.786, 3.08, 29.961], ["Rh", 2.299, 0.441, 29.962], ["Rh", 5.296, 9.26, 29.982], ["Rh", 5.825, 6.604, 29.98], ["Rh", 6.338, 3.957, 29.961], ["Rh", 6.845, 1.32, 29.965], ["Rh", 2.76, 10.153, 29.973], ["Rh", 3.291, 7.486, 29.985], ["Rh", 3.808, 4.839, 29.968], ["Rh", 4.317, 2.201, 29.956], ["Rh", 7.303, 11.035, 29.973], ["Rh", 7.833, 8.378, 29.983]]}, "run_times": ["r²SCAN relaxation of a bulk crystal, in our DFT code (1 atoms): 11 s on 16 vCPUs (AMD EPYC).", "r²SCAN relaxation of a bulk crystal, in our DFT code (2 atoms): 6 s on 8 vCPUs (AMD EPYC).", "r²SCAN relaxation of the bulk crystals on their common plane lattice, in our DFT code (1 atoms): 86 s on 16 vCPUs (Intel Xeon).", "search for the stack's forms with the learned potentials PET-MAD-XS and PET-MAD, 2 runs (186 atoms): 685 to 743 s each on 16 vCPUs (AMD EPYC).", "r²SCAN relaxation of the stack, in our DFT code, 3 runs (186 atoms): 29 to 39 s each on one H100.", "r²SCAN single point, in our DFT code, in which at least one calculation stopped for want of memory: 1,977 s on 32 vCPUs (AMD EPYC 9755).", "r²SCAN single point, in our DFT code, 2 runs (121 to 186 atoms): 132 to 250 s each on one H100.", "r²SCAN relaxation of one of the parted halves, in our DFT code (121 atoms): 16 s on one H100.", "PBEsol relaxation of a bulk crystal, in our DFT code (1 atoms): 10 s on 16 vCPUs (AMD EPYC).", "PBEsol single point, in our DFT code, 2 runs (121 to 186 atoms): 33 to 41 s each on one H100.", "RPBE relaxation of a bulk crystal, in our DFT code (1 atoms): 8 s on 16 vCPUs (AMD EPYC).", "RPBE single point, in our DFT code, 2 runs (121 to 186 atoms): 31 to 41 s each on one H100.", "r²SCAN relaxation of one of the parted halves, in our DFT code (65 atoms): 124 s on 16 vCPUs (AMD EPYC).", "r²SCAN single point, in our DFT code (65 atoms): 3,884 s on 16 vCPUs (Intel Xeon).", "PBEsol single point, in our DFT code (65 atoms): 266 s on 16 vCPUs (AMD EPYC).", "RPBE single point, in our DFT code (65 atoms): 1,004 s on 16 vCPUs (Intel Xeon).", "r²SCAN transmission in our DFT code (316 atoms): 198 s on one H100.", "PBEsol transmission in our DFT code (316 atoms): 196 s on one H100.", "LAK transmission in our DFT code (316 atoms): 219 s on one H100."]}